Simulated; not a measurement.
{"formula": "Mn3NiIr4", "space_group": "Pmmm", "property": "relaxed structure and formation energy", "method": {"name": "r²SCAN", "program": "dft", "known_error": "On magnetic metals in our tests, it missed measured formation enthalpies by 0.08 eV per atom and volumes by 2% on average. Its competing phases and elements may have used any of our builds. Put on one zero, their energies agreed within 0.13 meV per atom in nine of ten, but about one magnetic run in fifty ended in another state."}, "notes": ["A learned potential took the relaxation's first steps, and DFT finished it. No distortion of lower symmetry was looked for, except any that an order of spins or orbitals brings, so the crystal may be unstable against one.", "The values with spin–orbit coupling rest on a further run, with no atom moved and the spins started along c. All the others leave it out.", "The hull is built from a list of measured and predicted phases of these elements, in the same method. Most of those were relaxed by a learned potential and then loosely by DFT, which in a few left the potential's cell as it was.", "In our tests the cohesive energies of 22 transition metals missed by 0.4 eV per atom on average, and a compound carries its elements' errors in proportion.", "The states at the Fermi level are averaged over about 0.1 eV.", "A label such as Mn1 counts that element's sites, in the structure's order.", "The formation energy is relative to antiferromagnetic δ-Mn (lower in r²SCAN than its usual form), ferromagnetic fcc Ni and fcc Ir.", "Our list of phases has no other structure of this formula, so none was compared.", "r²SCAN can give a metal moments that are too large, or that the real one lacks, and can choose the wrong order.", "r²SCAN's large moments on Mn made several metals' volumes over 5% too large in our tests."], "values": {"formation_energy_eV_per_atom": -0.343, "energy_above_hull_meV_per_atom": 15, "cohesive_energy_eV_per_atom": 5.7, "band_gap_eV": 0.0, "states_at_fermi_level_per_eV_per_atom": 0.58, "unenhanced_sommerfeld_coefficient_mJ_per_K2_per_mol_of_atoms": 1.36, "density_g_per_cm3": 15.53, "volume_Å3_per_atom": 13.26, "magnetic_order": "ferrimagnetic", "kind_of_order_is_decided_in_this_method": true, "net_moment_μB_per_formula_unit": 3.67, "formation_energy_with_spin_orbit_eV_per_atom": -0.348, "band_gap_with_spin_orbit_eV": 0.0, "states_at_fermi_level_with_spin_orbit_per_eV_per_atom": 0.59, "dimensions_of_bonding": 3, "is_polar": false, "nearest_neighbours_Å": {"Mn–Ir": 2.61, "Ni–Ir": 2.62}, "neighbours": {"Mn1": "8 Ir (4 at 2.63 and 4 at 2.64 Å) and 4 Mn at 2.74 Å [cuboctahedron]", "Mn2": "8 Ir (2 at 2.61, 4 at 2.63 and 2 at 2.66 Å), 2 Ni at 2.69 Å and 2 Mn at 2.74 Å [cuboctahedron]", "Ni": "8 Ir (4 at 2.62 and 4 at 2.63 Å) and 4 Mn at 2.69 Å [cuboctahedron]", "Ir1": "8 Mn (4 at 2.63 and 4 at 2.66 Å) and 4 Ir at 2.72 Å [cuboctahedron]", "Ir2": "4 Mn at 2.61 Å, 4 Ni at 2.63 Å and 4 Ir at 2.70 Å [cuboctahedron]", "Ir3": "2 Ni at 2.62 Å, 6 Mn (4 at 2.63 and 2 at 2.64 Å) and 4 Ir (2 at 2.70 and 2 at 2.72 Å) [cuboctahedron]"}, "shortest_distances_of_other_pairs_Å": {"Ni–Ni": 3.6}, "lowest_mixture_of_other_formulas": [{"formula": "MnIr", "space_group": "P4/mmm", "share_of_atoms": 0.75, "formation_energy_eV_per_atom": -0.471, "structure_is_by_analogy": true}, {"formula": "NiIr", "space_group": "I4_1/amd", "share_of_atoms": 0.25, "formation_energy_eV_per_atom": -0.021, "structure_is_from": "Alexandria"}], "energy_above_that_mixture_meV_per_atom": 15}, "structure": {"cell": {"a": 3.603, "b": 3.833, "c": 7.683}, "sites": [["Mn", "1a", 0, 0, 0], ["Mn", "2r", 0, 0.5, 0.2548], ["Ni", "1c", 0, 0, 0.5], ["Ir", "1f", 0.5, 0.5, 0], ["Ir", "1h", 0.5, 0.5, 0.5], ["Ir", "2s", 0.5, 0, 0.2521]], "relaxed_in": "r²SCAN", "before_relaxation": {"source": "a calculated one from the Alexandria database", "space_group": "Pmmm", "cell": {"a": 3.639, "b": 3.822, "c": 7.648}, "sites": [["Mn", "1a", 0, 0, 0], ["Mn", "2r", 0, 0.5, 0.2512], ["Ni", "1c", 0, 0, 0.5], ["Ir", "1f", 0.5, 0.5, 0], ["Ir", "1h", 0.5, 0.5, 0.5], ["Ir", "2s", 0.5, 0, 0.2499]]}}, "run_times": {"relaxation_and_ground_state": ["The learned potential PET-OMat, first guess at the structure, which DFT may not use (8 atoms): 9 s on 4 vCPUs (AMD EPYC).", "r²SCAN single point, 8 runs (8 atoms, spin-polarised): from 10 s (100 k-points) to 29 s (432 k-points, light settings) on 4 vCPUs (AMD EPYC), summing to 2.6 min.", "r²SCAN single point, 16 runs (spin-polarised): from 12 s (16 atoms, 224 k-points, light settings) to 23 s (16 atoms, 216 k-points, light settings) on 16 vCPUs (AMD EPYC), summing to 4.5 min.", "r²SCAN relaxation, 5 runs (spin-polarised): from 15 s (8 atoms, 392 k-points, 6 steps) to 23 s (16 atoms, 180 k-points, 5 steps) on 16 vCPUs (AMD EPYC), summing to 94 s.", "r²SCAN single point (8 atoms, 432 k-points, spin-polarised, light settings): 66 s on 4 vCPUs (AMD EPYC).", "r²SCAN single point with band energies (8 atoms, 880 k-points, bands at 342 k-points, spin-polarised): 20 s on 16 vCPUs (AMD EPYC).", "r²SCAN single point with density of states (8 atoms, 160 k-points, 1,280-point k-mesh for the density of states, spin-polarised): 18 s on 16 vCPUs (AMD EPYC).", "r²SCAN+SOC single point with density of states (8 atoms, 160 k-points, 1,280-point k-mesh for the density of states): 31 s on 16 vCPUs (AMD EPYC).", "Together these used 2.2 vCPU-hours."]}}